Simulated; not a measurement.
{"formula": "CuZnV2O7", "space_group": "C2", "property": "lattice thermal conductivity", "of": {"temperature_K": 600}, "method": {"name": "the phonons' Boltzmann equation with three-phonon, four-phonon and isotope scattering but none by spins, and wave-like tunnelling between branches, on forces from r²SCAN", "program": "The DFT code, phono3py 4.13 and FourPhonon 1.3, with our own scripts for the force constants", "known_error": "In our tests near 300 K, some in PBEsol, crystals that were too anharmonic for this method or had imaginary modes came out at 0.3 to 4 times the measured value."}, "notes": ["The crystal is taken as perfectly ordered, and any mixing of its elements on one kind of site, as in a solid solution, would usually lower the conductivity, and greatly if their masses differ widely.", "The forces are those of the ferromagnetic state that was calculated, at 0 K. Heat that the spins carry is left out, and so is their scattering of phonons. That scattering would lower the lattice's part, above all where the spins are disordered. In our test at 300 K, MnF₂, MnO and MnTe, and NiO and Fe₂O₃ with a U, came out at 0.7 to 1.4 times their measured conductivities, but Cr₂O₃ at 3.4 times.", "An element's sites are numbered in the order in which the structure lists them.", "Wavevectors q are in the reciprocal axes of the conventional cell.", "The remaining notes are on the crystal's structure and ground state.", "r²SCAN can choose the wrong magnetic order, or give one to a crystal that really has none."], "caution": "Some of these results are doubtful; see the notes after them.", "values": {"conductivity_W_per_m_K": null}, "structure": {"cell": {"a": 7.597, "b": 8.092, "c": 10.089, "beta": 110.5}, "sites": [["Cu", "4c", 0.197, 0, 0.2369], ["Zn", "4c", 0.1636, 0.8539, 0.7289], ["V", "4c", 0.2254, 0.6544, 0.036], ["V", "4c", 0.2387, 0.1866, 0.5435], ["O", "2a", 0, 0.564, 0], ["O", "2b", 0, 0.2428, 0.5], ["O", "4c", 0.1209, 0.8399, 0.3532], ["O", "4c", 0.1133, 0.0309, 0.8508], ["O", "4c", 0.2376, 0.1809, 0.1246], ["O", "4c", 0.2146, 0.6602, 0.6097], ["O", "4c", 0.2239, 0.511, 0.367], ["O", "4c", 0.2717, 0.3368, 0.8885]], "relaxed_in": "r²SCAN", "starting_structure": "a calculated one from the Materials Project"}, "ground_state": {"method": "r²SCAN", "program": "dft", "energy_above_hull_meV_per_atom": 3, "magnetic_order": "ferromagnetic"}, "notes_on_the_results": {"notes": ["The conductivity isn't settled, since at 600 K the calculated widths of its phonons are on average 10.6% of their frequencies, and we trust this perturbation theory only up to 8%. Without four-phonon scattering, whose calculated rates are unsure once they are so high, the mean width would be 5.7%. The fitted force constants give no imaginary phonon.", "The solution itself came to 1.22 W/(m K), as a mean over directions. That and the figures below may be far off, and count as no values. In our tests, crystals that were too anharmonic mostly came out at 0.4 to 0.9 times their measured conductivities, but CuI at 4 times. The force constants were fitted to the forces in 142 randomly displaced supercells, with Born charges found by perturbation theory with PBEsol+U, on the crystal as relaxed in that, with a U of 7 eV on Cu and 2.4 eV on V.", "By direction, the solution came to 1.05 W/(m K) along a, 1.27 along b and 1.46 along c, and its principal values are 0.93, 1.27 and 1.47. The lowest lies 8° from the normal to b and c.", "The heat capacity is 2.85 MJ/(m³ K). In displacements as large as classical thermal motion's, the cubic forces are 23% of the harmonic ones. The strongest bonds set that figure, which says little of a loosely held atom. Over all the modes, most of which carry little heat, the phonons' widths are on average 10.6% of their frequencies, and would be 5.7% without four-phonon scattering. Four-phonon collisions make 44% of the scattering of those that carry the heat.", "Half of the heat is carried by phonons below 50 cm⁻¹, and nine tenths below 396, in a spectrum that reaches 995 and whose widest gap runs from 590 to 677. Half is carried by free paths of over 2.6 nm, in modes that hold 0.71% of the heat capacity. Half is carried by phonons that are faster than 2.2 km/s, and half by those that live longer than 1.1 ps. These medians follow whichever modes still carry the heat, so more scattering can raise them.", "By frequency, in steps of 100 cm⁻¹ from zero, the shares of the heat are 65, 15, 7, 3, 1, 0, 1 and 4%, with 4% above 800. By branch, counted from the lowest at each wavevector, the first 6 carry 35, 16, 11, 1, 1 and 1%, and the other 60 together 36%.", "These are the 8 modes with the largest shares of the heat on this mesh of 250 wavevectors, each with its number of equivalent wavevectors, its frequency, speed and lifetime, and their joint share: branch 1 at q = (0, 0, 1/5), ×2, 17 cm⁻¹, 2.8 km/s, 15 ps, 4.8%; branch 1 at q = (1/5, 0, 0), ×2, 20 cm⁻¹, 2.3 km/s, 15 ps, 4.5%; branch 1 at q = (0, 1/5, 0), ×2, 18 cm⁻¹, 2.2 km/s, 17 ps, 4.3%; branch 2 at q = (1/5, 0, −1/5), ×2, 28 cm⁻¹, 3.2 km/s, 6.0 ps, 3.3%; branch 1 at q = (1/5, 0, −1/5), ×2, 25 cm⁻¹, 3.1 km/s, 5.9 ps, 3.1%; branch 3 at q = (0, 0, 1/5), ×2, 43 cm⁻¹, 5.5 km/s, 2.4 ps, 3.0%; branch 1 at q = (0, 1/5, 1/5), ×4, 24 cm⁻¹, 2.1 km/s, 6.4 ps, 2.5%; branch 1 at q = (1/5, 1/5, −1/5), ×4, 30 cm⁻¹, 2.5 km/s, 4.2 ps, 2.3%. The modes nearest Γ also stand for the longer waves that the mesh misses, so their shares, and those of the lowest frequencies, depend on the mesh. The four-phonon rates are sampled at random, so the lifetime and share of a mode that is scattered mostly that way can be far off.", "It would be 44% higher without four-phonon scattering, the same with one isotope of each element, and the same by relaxation times, which treat every collision as resisting the flow. Tunnelling between modes gives 66% of it, or 0.81 W/(m K), which is left out of the shares of the heat above. Our own correction for the longest sound waves, which phono3py's mesh samples poorly, gives 5% of the conductivity. In grains of 100 nm, whose walls scatter every phonon, it is 1.19 W/(m K), or 98% as much. That includes 0.81 W/(m K) of tunnelling, which was calculated again with the walls' scattering added to the modes' widths. Of the heat in those grains, tunnelling aside, half is carried below 56 cm⁻¹ and nine tenths below 485, and the lowest three branches carry 58%. With tunnelling, the conductivity within such a grain is 1.01 W/(m K) along a, 1.24 along b and 1.43 along c. Tunnelling isn't calculated again for the mean values without four-phonon scattering and with one isotope of each element, but is held at 0.81 W/(m K).", "By the fitted force constants, the lowest optical mode at Γ is 67 cm⁻¹, with 72% of its kinetic energy on O (18% on O2 and 18% on O8) and 19% on V (16% on V2); and the lowest mode of the waves that double the cell, at q = (0, 0, 1/2), is 43 cm⁻¹, moving the atoms mostly along a, with 32% of its kinetic energy on O, 27% on V (26% on V2), 27% on Zn and 14% on Cu. A mode can be low because its atoms are heavy, so these shares needn't show which atom is held most loosely.", "At 600 K its phonons are strongly damped. Heat then also shifts their frequencies, which is left out, and can change the value by a third or more.", "A separate calculation of its harmonic spectrum, by frozen waves, found no imaginary mode at its own wavevectors.", "The remaining notes are on the crystal's structure and ground state.", "Without a U, the gap in r²SCAN of a compound with moments on an open d shell can be several times too narrow."]}, "run_times": {"this_property": ["Drawing of randomly displaced supercells: 3 s on 4 vCPUs (AMD EPYC).", "r²SCAN single point, 146 runs (spin-polarised): from 17 s (66 atoms, 6 k-points) to 3.4 min (110 atoms, 12 k-points) on 16 vCPUs, summing to 2.4 h.", "PBEsol+U single point, 4 runs (22 atoms, spin-polarised): from 15 s (24 k-points, light settings) to 33 s (30 k-points) on 4 vCPUs (Intel Xeon), summing to 94 s.", "PBEsol+U single point (22 atoms, 144 k-points, spin-polarised): 31 s on 16 vCPUs (Intel Xeon).", "PBEsol+U search for the lowest filling of the orbitals, 2 runs (22 atoms, 9 k-points, spin-polarised, light settings): 18 to 46 s each on 4 vCPUs (Intel Xeon).", "PBEsol+U relaxation (22 atoms, 30 k-points, spin-polarised, 7 steps): 34 s on 16 vCPUs (Intel Xeon).", "PBEsol+U single point with band energies, 3 runs (22 atoms, 144 k-points, spin-polarised): from 31 s (bands at 10 k-points) to 53 s (bands at 94 k-points) on 16 vCPUs (Intel Xeon), summing to 2.0 min.", "PBEsol+U DFPT permittivity and Born charges with their ground state (22 atoms, 48 k-points, further k-points of its own for the field's response, spin-polarised): 2.3 min on 16 vCPUs (Intel Xeon).", "phono3py and FourPhonon, phonon Boltzmann transport with three-phonon scattering and randomly sampled four-phonon processes, after a fit of force constants to given forces (22 atoms, 250 three-phonon q-points): 14 min on 16 vCPUs (Intel Xeon).", "Together these used 43 vCPU-hours."]}}